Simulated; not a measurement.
{"formula": "Ba5Sb4", "space_group": "Cmce", "property": "orbital make-up of the electronic states", "method": {"name": "r²SCAN+rVV10, with Löwdin's projections of the states", "program": "our DFT code", "known_error": "In our tests on 61 crystals, our DFT code and VASP agreed within 0.05 eV on a centre and 1 point on a share nine times in ten, but another choice of orbitals often changes a share by 10 to 60% of itself, and typically moves a centre by 0.1 eV, or by 0.3 for an early metal's d and 0.7 for a metal's p."}, "notes": ["Our DFT code projects the states on free atoms' orbitals, made orthogonal by Löwdin's method, and our own script averages over energy, so counts and shares are approximate.", "A shell's centre is the mean energy of the middle 80% of its filled states, over all its element's atoms, and its marks are the means around their 10% and 90% points. Its count includes its share of the bonds, so a formally empty shell has one too.", "Energies are from the valence-band top, and states are counted down to −17 eV. A shell may have gaps between its marks, so its centre is a mean and needn't be a level. Weight in a distant band can pull a mark far out, and the centre too.", "The shares of the highest filled and the lowest empty state are means over any states that are degenerate with them. Those within 0.3 eV can differ, since a flatter band nearby can outweigh that state.", "The rest of the states lies in shells that aren't named, such as most elements' outer s, or in no orbital, as between the atoms. Most metals' empty p shells aren't projected on, so their neighbours' counts and shares take in part of that weight.", "The empty d shell of Ba is projected on for the shares, and not for the counts.", "The d shell of Ba is wide enough to take in part of the neighbours' states, so its weight in the filled states can be too high.", "These states are calculated without spin–orbit coupling, which would split Ba 5p and Sb 5p."], "caution": "The crystal's structure or ground state is in some doubt; see the notes after the results.", "values": {"filled_shells": {"Ba 5p": {"electrons_per_atom": 6.0, "centre_eV": -13.73, "lower_mark_eV": -14.1, "upper_mark_eV": -13.5}, "Sb 5s": {"electrons_per_atom": 1.8, "centre_eV": -8.28, "lower_mark_eV": -9.9, "upper_mark_eV": -7.6}, "Sb 5p": {"electrons_per_atom": 4.7, "centre_eV": -1.46, "lower_mark_eV": -3.2, "upper_mark_eV": -0.6}}, "shares_within_0.3_eV_of_the_valence_band_top_percent": {"Sb 5p": 76, "Ba 5d": 19, "the rest": 5}, "shares_within_0.3_eV_of_the_conduction_band_bottom_percent": {"Ba 5d": 50, "Sb 5p": 37, "Sb 5s": 5, "the rest": 8}, "shares_of_the_highest_filled_state_percent": {"Sb 5p": 84, "Ba 5d": 9, "the rest": 6}, "shares_of_the_lowest_empty_state_percent": {"Ba 5d": 46, "Sb 5p": 36, "Sb 5s": 7, "the rest": 11}}, "structure": {"cell": {"a": 17.788, "b": 9.055, "c": 9.102}, "sites": [["Ba", "4a", 0, 0, 0], ["Ba", "16g", 0.1462, 0.1697, 0.3342], ["Sb", "8d", 0.1987, 0, 0], ["Sb", "8f", 0, 0.1129, 0.6127]], "relaxed_in": "r²SCAN+rVV10", "starting_structure": "a measured one from the Crystallography Open Database"}, "ground_state": {"method": "r²SCAN+rVV10", "program": "our DFT code", "energy_above_hull_meV_per_atom": 0, "magnetic_order": "none"}, "notes_on_the_results": {"notes": ["The highest energy at which Ba 5p holds most of the states is −13.45 eV, and the next band begins 3.45 eV above that.", "The remaining notes are on the crystal's structure and ground state.", "In r²SCAN+rVV10, a gap as narrow as this crystal's is often half the real one, or less."]}, "run_times": {"this_property": ["Our DFT code, r²SCAN+rVV10 single point with density of states, 2 runs (18 atoms, 4×4×4 k-mesh, 294-point k-mesh for the density of states): 69 s each on 16 vCPUs (AMD EPYC).", "Of these, the runs added for the analysis of the shells (methods run: r²SCAN+rVV10) used 18 vCPU-minutes.", "Of these, the runs added for the analysis of the band edges (methods run: r²SCAN+rVV10) used 18 vCPU-minutes.", "A calculation may also rest on runs that weren't added for it."]}}